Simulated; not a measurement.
{"material": "amorphous In₀.₆Al₀.₄O₁.₅ on GaN", "family": "amorphous insulators on GaN and silicon carbide", "design": {"channel": "GaN", "host": "In", "guest": "Al", "share": 0.4, "nitrogen": 0}, "what": "one cell of amorphous In₀.₆Al₀.₄O₁.₅", "formula": "Al19In29O72", "method": "Quenched from the melt with the learned potential PET-MAD, which also gave the vibrations, and relaxed with its cell in r²SCAN (our DFT code). The gap with vibrations is from one snapshot, so its difference from the gap at rest is noisy. A gap is at Γ. It passes over one filled level for every 20 anions, and up to as many empty ones that are spread over fewer than ten atoms. The optical permittivity is from r²SCAN in VASP.", "check_against_measurements": {"summary": "Barriers for holes were compared with 18 photoemission values from three groups, mostly of simple oxides on GaN. A change of insulator within one group's values was 0.63 eV off, against 1.03 eV for predicting no change, but among the metal oxides alone it was hardly better than predicting no change. Barriers for electrons failed the same check (1.6 eV off, no better than no change), and oxynitrides, the interface's own dipole and the other properties are unchecked.", "properties": {"barrier for holes": {"bar": "missed, with an error in a change of 0.63 eV, where 0.5 was allowed and predicting no change gives 1.03", "least_change_taken_as_resolved": "0.65 eV"}}, "failed": {"barrier for electrons": "an error in a change of 1.63 eV, against a bar of 0.50 and 1.60 for predicting no change"}}, "known_limit": "Against 12 measured cases on GaN and SiC, ten of this method's conduction edges were within about 0.8 eV, as often high as low. MgO's was about 3 eV too low, and that of an oxide of Al and Ti 1.5 eV too high. So a change in the barrier for electrons between insulators was no better than predicting none.", "caveats": ["By our own rule, a cell is partly crystallised if its cations' strongest Bragg peak is over half a perfect crystal's. Glassy ones have 0.15 to 0.4 of it, and some lie between.", "The hybrid's gaps of these glasses can miss those of real films by about 2 eV either way. Silica's is 9.9 eV against a measured 8.9 (Afanas'ev and Stesmans, 2000), and MgO's barriers on GaN are 2.3 eV for holes and 0.1 for electrons, against a measured 1.2 and 2.8 (Supardan and colleagues, 2019)."], "quench_ps": 14.4, "partly_crystallised": false, "density_g_cm3": 5.2, "optical_permittivity_zz": 3.53, "gap_ev": {"r2scan": 2.161, "hse06": 3.18, "dielectric_dependent_pbe0": 4.22, "dielectric_dependent_pbe0_with_vibrations": 3.983}, "cations": {"Al": {"anions_around": 4.158, "median_bond_angstrom": 1.766}, "In": {"anions_around": 5.276, "median_bond_angstrom": 2.143}}, "largest_force_left_ev_angstrom": 0.044, "structure_from_learned_potential": {"lattice_angstrom": [[11.707, 0.0, 0.0], [0.0, 11.707, 0.0], [0.0, 0.0, 11.707]], "sites_fractional": [["O", 0.1605, 0.6264, 0.846], ["Al", 0.4369, 0.8214, 0.0909], ["O", 0.3335, 0.034, 0.6654], ["O", 0.9448, 0.5516, 0.9307], ["Al", 0.6508, 0.9294, 0.6293], ["O", 0.9588, 0.5224, 0.3405], ["Al", 0.6839, 0.1538, 0.167], ["In", 0.8388, 0.8518, 0.7718], ["O", 0.5884, 0.3519, 0.7698], ["Al", 0.0157, 0.6596, 0.8595], ["O", 0.6453, 0.4751, 0.5541], ["O", 0.1159, 0.7314, 0.3902], ["O", 0.6853, 0.0833, 0.298], ["In", 0.0909, 0.9519, 0.9433], ["O", 0.3783, 0.1298, 0.088], ["O", 0.0187, 0.7868, 0.9363], ["O", 0.1979, 0.4897, 0.2971], ["O", 0.3465, 0.8071, 0.4945], ["In", 0.4537, 0.8161, 0.3511], ["In", 0.2621, 0.6396, 0.451], ["O", 0.368, 0.2931, 0.7158], ["O", 0.9394, 0.9839, 0.8475], ["O", 0.8493, 0.2253, 0.7355], ["O", 0.945, 0.3705, 0.1846], ["O", 0.6093, 0.4426, 0.3492], ["Al", 0.6485, 0.4804, 0.707], ["In", 0.2035, 0.4598, 0.8881], ["O", 0.2003, 0.4645, 0.0689], ["Al", 0.7907, 0.7565, 0.4788], ["Al", 0.2168, 0.3598, 0.3766], ["O", 0.0686, 0.1079, 0.0312], ["In", 0.3081, 0.3005, 0.0905], ["O", 0.0945, 0.4172, 0.7561], ["Al", 0.5758, 0.0885, 0.4039], ["In", 0.357, 0.4208, 0.5973], ["O", 0.9262, 0.9192, 0.6147], ["O", 0.552, 0.8052, 0.198], ["In", 0.4676, 0.6273, 0.8909], ["O", 0.8102, 0.9069, 0.1115], ["In", 0.0573, 0.5095, 0.1795], ["O", 0.15, 0.8164, 0.6251], ["O", 0.7427, 0.7754, 0.8994], ["O", 0.4987, 0.8936, 0.9724], ["In", 0.9147, 0.3949, 0.7977], ["O", 0.9592, 0.7161, 0.7336], ["In", 0.5883, 0.4071, 0.0677], ["O", 0.7592, 0.404, 0.0213], ["In", 0.6777, 0.9185, 0.9833], ["O", 0.8135, 0.6616, 0.124], ["In", 0.4231, 0.9505, 0.8022], ["In", 0.0704, 0.1283, 0.4137], ["O", 0.9483, 0.0662, 0.3089], ["O", 0.3798, 0.4719, 0.8608], ["O", 0.6985, 0.2576, 0.5843], ["O", 0.0579, 0.9064, 0.1353], ["In", 0.7239, 0.7679, 0.2334], ["In", 0.1755, 0.8193, 0.2463], ["O", 0.2196, 0.2821, 0.9387], ["O", 0.4225, 0.4322, 0.1551], ["O", 0.6568, 0.0232, 0.5131], ["O", 0.1997, 0.9977, 0.3568], ["O", 0.0974, 0.6771, 0.1521], ["Al", 0.6222, 0.5666, 0.4314], ["In", 0.3109, 0.5748, 0.1632], ["O", 0.9421, 0.3829, 0.6021], ["O", 0.8225, 0.1836, 0.1154], ["O", 0.4783, 0.2913, 0.9711], ["In", 0.9658, 0.0782, 0.6959], ["In", 0.9497, 0.7669, 0.094], ["O", 0.1106, 0.5489, 0.5283], ["Al", 0.0038, 0.7907, 0.611], ["In", 0.4698, 0.3387, 0.3042], ["Al", 0.8716, 0.3179, 0.0648], ["O", 0.1975, 0.3314, 0.5523], ["O", 0.7085, 0.9997, 0.7519], ["O", 0.5494, 0.2347, 0.4249], ["O", 0.7748, 0.5007, 0.7829], ["O", 0.5209, 0.6747, 0.453], ["O", 0.0982, 0.1578, 0.7903], ["O", 0.3824, 0.689, 0.0428], ["Al", 0.4519, 0.3412, 0.8314], ["In", 0.6662, 0.1802, 0.7438], ["O", 0.3582, 0.4144, 0.4235], ["Al", 0.8481, 0.2705, 0.5713], ["In", 0.2478, 0.9458, 0.5358], ["O", 0.5582, 0.5966, 0.7346], ["O", 0.3268, 0.6959, 0.2908], ["O", 0.9286, 0.7082, 0.5091], ["In", 0.9355, 0.0439, 0.1379], ["O", 0.515, 0.8861, 0.6595], ["O", 0.9112, 0.1394, 0.5273], ["O", 0.795, 0.861, 0.3703], ["O", 0.1284, 0.0803, 0.5714], ["O", 0.2905, 0.2513, 0.2759], ["O", 0.8143, 0.3244, 0.4174], ["O", 0.5961, 0.5688, 0.9964], ["O", 0.5896, 0.2683, 0.1792], ["Al", 0.0202, 0.6208, 0.4311], ["Al", 0.0853, 0.2151, 0.9282], ["Al", 0.9326, 0.3737, 0.3386], ["In", 0.815, 0.029, 0.4183], ["O", 0.3368, 0.5923, 0.6058], ["O", 0.6249, 0.0801, 0.0477], ["O", 0.2451, 0.9186, 0.8694], ["O", 0.3969, 0.7563, 0.7886], ["O", 0.9678, 0.3066, 0.9487], ["O", 0.7328, 0.6539, 0.3842], ["O", 0.5077, 0.1107, 0.8424], ["Al", 0.0849, 0.4231, 0.6054], ["Al", 0.6625, 0.3415, 0.4607], ["O", 0.4581, 0.0054, 0.3616], ["O", 0.331, 0.8926, 0.176], ["Al", 0.4965, 0.1387, 0.992], ["In", 0.7683, 0.5853, 0.9535], ["In", 0.2254, 0.7688, 0.7765], ["In", 0.235, 0.1799, 0.6816], ["In", 0.3303, 0.062, 0.2464], ["In", 0.4755, 0.7151, 0.6242], ["O", 0.7267, 0.8015, 0.6066], ["O", 0.0686, 0.3027, 0.3717]]}, "structure_after_r2scan": {"lattice_angstrom": [[11.929, 0.04, 0.138], [0.04, 11.582, 0.104], [0.138, 0.104, 11.547]], "sites_fractional": [["O", 0.1576, 0.6163, 0.8282], ["Al", 0.4418, 0.8232, 0.0898], ["O", 0.3321, 0.0358, 0.6638], ["O", 0.9432, 0.5526, 0.9316], ["Al", 0.6499, 0.9264, 0.636], ["O", 0.9627, 0.5232, 0.3382], ["Al", 0.6812, 0.1522, 0.1656], ["In", 0.8405, 0.8467, 0.7665], ["O", 0.5872, 0.3538, 0.7683], ["Al", 0.0179, 0.6549, 0.8533], ["O", 0.6488, 0.4775, 0.5532], ["O", 0.1158, 0.7357, 0.3927], ["O", 0.6836, 0.0833, 0.3009], ["In", 0.0872, 0.96, 0.9394], ["O", 0.3791, 0.1277, 0.0875], ["O", 0.0388, 0.7831, 0.9285], ["O", 0.1957, 0.4858, 0.2931], ["O", 0.3465, 0.8085, 0.4976], ["In", 0.4518, 0.8155, 0.3486], ["In", 0.2587, 0.6454, 0.4588], ["O", 0.3648, 0.2915, 0.7187], ["O", 0.9327, 0.9792, 0.8508], ["O", 0.846, 0.2245, 0.7387], ["O", 0.9465, 0.3684, 0.1841], ["O", 0.6094, 0.4456, 0.3474], ["Al", 0.6487, 0.4845, 0.7077], ["In", 0.207, 0.4545, 0.8807], ["O", 0.2048, 0.4642, 0.0637], ["Al", 0.7941, 0.757, 0.4763], ["Al", 0.2166, 0.3569, 0.3763], ["O", 0.0625, 0.1095, 0.0369], ["In", 0.3109, 0.3014, 0.0888], ["O", 0.0933, 0.4038, 0.7566], ["Al", 0.5751, 0.0891, 0.4094], ["In", 0.3565, 0.417, 0.5947], ["O", 0.9318, 0.9187, 0.6128], ["O", 0.5543, 0.8063, 0.1955], ["In", 0.467, 0.628, 0.8921], ["O", 0.8064, 0.9094, 0.1028], ["In", 0.0615, 0.5045, 0.1748], ["O", 0.15, 0.8149, 0.631], ["O", 0.745, 0.7719, 0.8985], ["O", 0.5023, 0.8956, 0.9672], ["In", 0.9117, 0.3951, 0.7981], ["O", 0.9569, 0.7106, 0.7296], ["In", 0.587, 0.4073, 0.0659], ["O", 0.7584, 0.406, 0.0248], ["In", 0.6802, 0.9256, 0.9667], ["O", 0.8179, 0.6634, 0.1235], ["In", 0.4197, 0.9519, 0.8023], ["In", 0.0686, 0.125, 0.4122], ["O", 0.9464, 0.0692, 0.3093], ["O", 0.3809, 0.472, 0.8602], ["O", 0.7007, 0.2568, 0.5851], ["O", 0.0525, 0.9028, 0.135], ["In", 0.727, 0.7782, 0.2277], ["In", 0.1763, 0.8216, 0.2429], ["O", 0.2183, 0.2765, 0.9395], ["O", 0.4219, 0.4328, 0.1544], ["O", 0.6569, 0.0261, 0.5207], ["O", 0.1985, 0.9959, 0.3565], ["O", 0.1031, 0.6752, 0.1512], ["Al", 0.6247, 0.5705, 0.4291], ["In", 0.3081, 0.5747, 0.1646], ["O", 0.9429, 0.3827, 0.6016], ["O", 0.8181, 0.1837, 0.1161], ["O", 0.4777, 0.2917, 0.9716], ["In", 0.9655, 0.0777, 0.6978], ["In", 0.9567, 0.7606, 0.0874], ["O", 0.11, 0.5483, 0.5288], ["Al", 0.008, 0.788, 0.6063], ["In", 0.4715, 0.341, 0.3064], ["Al", 0.8695, 0.3191, 0.0677], ["O", 0.1986, 0.3284, 0.5514], ["O", 0.7042, 0.9924, 0.7643], ["O", 0.55, 0.2374, 0.4315], ["O", 0.7728, 0.5013, 0.7829], ["O", 0.5238, 0.6786, 0.4529], ["O", 0.0965, 0.1469, 0.798], ["O", 0.3833, 0.6921, 0.0443], ["Al", 0.4522, 0.3404, 0.8293], ["In", 0.6657, 0.1803, 0.7461], ["O", 0.3551, 0.4155, 0.4199], ["Al", 0.8476, 0.2722, 0.5724], ["In", 0.245, 0.9463, 0.5386], ["O", 0.5586, 0.6014, 0.7344], ["O", 0.3257, 0.6939, 0.2948], ["O", 0.9293, 0.7076, 0.5061], ["In", 0.9283, 0.0405, 0.1385], ["O", 0.5156, 0.8853, 0.6624], ["O", 0.911, 0.1402, 0.5292], ["O", 0.7981, 0.8658, 0.3679], ["O", 0.1265, 0.0822, 0.5737], ["O", 0.2906, 0.2486, 0.2781], ["O", 0.8148, 0.327, 0.4174], ["O", 0.596, 0.5711, 0.9956], ["O", 0.5865, 0.2666, 0.1803], ["Al", 0.0223, 0.6201, 0.4284], ["Al", 0.0833, 0.2175, 0.9318], ["Al", 0.9349, 0.3739, 0.3394], ["In", 0.8134, 0.0331, 0.4218], ["O", 0.3374, 0.5886, 0.6074], ["O", 0.6249, 0.0825, 0.0439], ["O", 0.2462, 0.9265, 0.8768], ["O", 0.3888, 0.7564, 0.7901], ["O", 0.9654, 0.3072, 0.9493], ["O", 0.7347, 0.6578, 0.3816], ["O", 0.5085, 0.1132, 0.8386], ["Al", 0.0845, 0.4183, 0.6046], ["Al", 0.664, 0.3435, 0.4606], ["O", 0.4595, 0.0074, 0.3654], ["O", 0.3364, 0.8926, 0.1799], ["Al", 0.4967, 0.1374, 0.991], ["In", 0.7677, 0.5882, 0.9551], ["In", 0.2201, 0.774, 0.7918], ["In", 0.2312, 0.1796, 0.6849], ["In", 0.333, 0.0629, 0.2508], ["In", 0.4686, 0.7158, 0.6244], ["O", 0.7318, 0.8034, 0.6074], ["O", 0.0686, 0.3028, 0.374]]}, "run_times": ["r²SCAN and HSE06 on the channel's crystal in our DFT code (4 atoms): 11 s on 16 vCPUs (Intel Xeon).", "melt, quench and vibrations of the glass with PET-MAD, 6 runs (120 atoms): 2,015 to 5,563 s each on 4 vCPUs (AMD EPYC).", "r²SCAN relaxation of the glass in our DFT code, 6 runs (120 atoms): 135 to 402 s each on 16 vCPUs (Intel Xeon).", "levels of the glass in our DFT code, once with HSE06 and twice with dielectric-dependent PBE0, 6 runs (120 atoms): 400 to 632 s each on 16 vCPUs (Intel Xeon).", "melt and quench of the insulator on the channel with PET-MAD, 10 runs (302 atoms): 809 to 1,799 s each on 16 vCPUs (AMD EPYC, Intel Xeon).", "r²SCAN relaxation of the stack in our DFT code, 10 runs (392 atoms): 377 to 898 s each on 16 vCPUs (Intel Xeon)."]}